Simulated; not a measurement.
{"formula": "Y2MnSbO7", "space_group": "Imma", "property": "lattice thermal conductivity", "of": {"temperature_K": 300}, "method": {"name": "harmonic phonons by finite displacements in r²SCAN+U", "program": "Our DFT code for the forces and phonopy 4.13 for the interpolation, with our own scripts for the force constants and sums", "known_error": "In our tests of r²SCAN, 11 of 136 crystals with a measured structure had an imaginary mode, and in 7 crystals whose lowest mode was at 20i to 73i cm⁻¹, VASP's lay within 9 cm⁻¹ of it."}, "notes": ["Wavevectors q are in the reciprocal axes of the conventional cell.", "The values leave out spin–orbit coupling.", "The remaining notes are on the crystal's structure and ground state.", "In our tests on oxides, the gap in r²SCAN with a U missed measured ones by 0.5 eV on average, and was about as often too wide as too narrow.", "r²SCAN+U can choose the wrong magnetic order, or give one to a crystal that really has none."], "caution": "Some of these results are doubtful; see the notes after them.", "structure": {"cell": {"a": 7.056, "b": 7.406, "c": 10.249}, "sites": [["Y", "4a", 0, 0, 0], ["Y", "4c", 0.25, 0.25, 0.25], ["Mn", "4d", 0.25, 0.25, 0.75], ["Sb", "4b", 0, 0, 0.5], ["O", "4e", 0, 0.25, 0.1228], ["O", "4e", 0, 0.25, 0.4236], ["O", "4e", 0, 0.25, 0.8296], ["O", "16j", 0.207, 0.0325, 0.6255]], "relaxed_in": "r²SCAN+U (U = 1.7 eV on Mn)", "starting_structure": "a calculated one from the Materials Project"}, "values": {"conductivity_W_per_m_K": null}, "ground_state": {"method": "r²SCAN+U", "program": "our DFT code", "energy_above_hull_meV_per_atom": 8, "magnetic_order": "ferromagnetic", "kind_of_order_is_decided_in_this_method": false}, "notes_on_the_results": {"notes": ["No conductivity was calculated, since the Boltzmann equation needs every phonon to be real.", "There are imaginary modes at 3 of the 5 wavevectors that were calculated. The lowest calculated mode is 154i cm⁻¹ at the zone-boundary point q = (0, 0, 1). It has 66% of its kinetic energy on O and 30% on Sb. O moves furthest. So the crystal would distort at 0 K, unless zero-point motion prevents it. Heat can make such a structure stable, which harmonic phonons can't show.", "The remaining notes are on the crystal's structure and ground state.", "The magnetic order is undecided, since the lowest states are too close to rank with confidence.", "The gap depends on the order: in r²SCAN+U and on the same k-points, another state, with opposed spins and no net moment, has a gap that is 0.25 eV wider."]}, "run_times": {"this_property": ["Our DFT code, r²SCAN+U single point, 94 runs (spin-polarised): from 25 s (22 atoms, 6×6×6 k-mesh) to 8.1 min (44 atoms, 108 k-points) on 16 vCPUs, summing to 3.2 h.", "Our DFT code, PBEsol+U single point, 4 runs (22 atoms, spin-polarised): from 10 s (3×3×3 k-mesh, light settings) to 16 s (45 k-points) on 4 vCPUs (AMD EPYC), summing to 51 s.", "Our DFT code, PBEsol+U single point, 2 runs (22 atoms, spin-polarised): 11 s (144 k-points) and 14 s (6×6×6 k-mesh) on 16 vCPUs (AMD EPYC).", "Our DFT code, PBEsol+U search for the lowest filling of the orbitals, 2 runs (22 atoms, 2×2×2 k-mesh, spin-polarised, light settings): 7 to 16 s each on 4 vCPUs (AMD EPYC).", "Our DFT code, PBEsol+U relaxation (22 atoms, 72 k-points, spin-polarised, 6 steps): 16 s on 16 vCPUs (Intel Xeon).", "Our DFT code, PBEsol+U single point with band energies, 2 runs (22 atoms, 144 k-points, spin-polarised): 14 s (bands at 11 k-points) and 50 s (bands at 97 k-points) on 16 vCPUs.", "phonopy, phonon spectrum and thermal properties from given force constants (22 atoms): 3 s on 4 vCPUs (AMD EPYC).", "phonopy, phonon density of states from given force constants (22 atoms): 2 s on 4 vCPUs (AMD EPYC).", "Together these used 51 vCPU-hours."]}}